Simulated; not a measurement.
{"formula": "NaScSn2Cl8", "space_group": "P2/m", "property": "Mössbauer parameters", "of": {"nucleus": "119Sn"}, "method": {"name": "r²SCAN+rVV10", "program": "dft", "known_error": "In our tests its isomer shifts missed 27 measured ones by 0.12 mm/s on average, and its splittings were typically a quarter off, and too large for tin(II)."}, "notes": ["The parameters are for atoms at rest. Velocities are for the γ ray of 23.87 keV. The splitting has the sign of eQVzz, for the excited level's tabulated quadrupole moment Q of −132 mb (Stone, IAEA, INDC(NDS)-0833, 2021).", "The isomer shift is against CaSnO₃ or SnO₂, from the density at the nucleus by a straight line that is fitted to the measured shifts of 27 sites. How well it ranks similar crystals hasn't been tested.", "Spin–orbit coupling is left out, which can move the gradients at and beside Sn. In our tests it moved some heavy elements' by next to nothing, and Bi's in Bi₂Se₃ by over half.", "The remaining notes are on the crystal's structure and ground state.", "The gap of a halide in r²SCAN+rVV10 is typically 25 to 35% too narrow, by our tests."], "values": {"sites": {"Sn": {"isomer_shift_mm_per_s": 4.24, "quadrupole_splitting_mm_per_s": 0.4, "Vzz_1e21_V_per_m2": -4.73, "asymmetry": 0.43, "Vzz_axis": "along b"}}}, "structure": {"cell": {"a": 6.247, "b": 7.88, "c": 6.639, "beta": 92.18}, "sites": [["Na", "1a", 0, 0, 0], ["Sc", "1b", 0, 0.5, 0], ["Sn", "2l", 0.5, 0.2561, 0.5], ["Cl", "2m", 0.2687, 0, 0.648], ["Cl", "2n", 0.2008, 0.5, 0.6884], ["Cl", "4o", 0.2391, 0.2687, 0.1402]], "relaxed_in": "r²SCAN+rVV10", "starting_structure": "a calculated one from the Alexandria database"}, "ground_state": {"method": "r²SCAN+rVV10", "program": "dft", "energy_above_hull_meV_per_atom": 47, "magnetic_order": "none"}, "notes_on_the_results": {"notes": ["By Löwdin's projections, Sn's valence shell holds 1.93 s and 1.31 p electrons, of which the p orbital along the axis of Vzz holds 0.46 electrons, and the two across it 0.42 each on average. These counts move charge from anions to cations, so they compare only between sites with like neighbours, and to about 0.03 electron. In our tests an imbalance of under 0.2 electron followed the gradient poorly. In a few test crystals an s electron was worth about +3.6 mm/s of shift, and a p electron −0.4."]}, "run_times": {"this_property": ["r²SCAN+rVV10 single point with electric field gradients (12 atoms, 120 k-points): 9 s on 16 vCPUs (Intel Xeon).", "r²SCAN+rVV10 single point (12 atoms, 120 k-points): 14 s on 16 vCPUs (Intel Xeon).", "Together these used 6.1 vCPU-minutes."]}}